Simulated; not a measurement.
{"formula": "C18H6Ag2N14", "space_group": "P2_1/c", "property": "band gap", "method": {"name": "HSE06, without phonons or spin–orbit coupling, but for the values that name the coupling", "program": "dft", "known_error": "In our tests on 80 compounds of Cu or Ag, HSE06 missed the measured gap by 0.35 eV on average, and was usually too narrow."}, "notes": ["Coordinates of k are in the reciprocal axes of the conventional cell."], "values": {"band_gap_eV": 1.91, "gap_type": "direct", "valence_top_at": "zone-boundary point k = (0.5, 0, 0)", "conduction_bottom_at": "zone-boundary point k = (0.5, 0, 0)", "least_direct_gap_eV": 1.91, "band_gap_with_spin_orbit_eV": 1.89}, "structure": {"cell": {"a": 6.708, "b": 8.426, "c": 16.798, "beta": 94.7}, "sites": [["Ag", "4e", 0.2013, 0.1479, 0.4257], ["C", "4e", 0.0121, 0.1251, 0.147], ["C", "4e", 0.024, 0.5195, 0.6071], ["C", "4e", 0.0662, 0.7407, 0.8933], ["C", "4e", 0.0857, 0.1362, 0.227], ["C", "4e", 0.3159, 0.5158, 0.0966], ["C", "4e", 0.3716, 0.5222, 0.1777], ["C", "4e", 0.4415, 0.235, 0.5924], ["C", "4e", 0.4652, 0.1111, 0.712], ["C", "4e", 0.4758, 0.1225, 0.0434], ["N", "4e", 0.0351, 0.6407, 0.5743], ["N", "4e", 0.1292, 0.6291, 0.9273], ["N", "4e", 0.153, 0.1458, 0.2928], ["N", "4e", 0.3496, 0.1136, 0.5538], ["N", "4e", 0.4577, 0.1404, 0.9636], ["N", "4e", 0.482, 0.0147, 0.919], ["N", "4e", 0.5017, 0.2402, 0.6697], ["H", "4e", 0.241, 0.6136, 0.0645], ["H", "4e", 0.3444, 0.625, 0.2137], ["H", "4e", 0.4896, 0.6133, 0.7243]], "relaxed_in": "r²SCAN+rVV10", "starting_structure": "a measured one from the Crystallography Open Database"}, "ground_state": {"method": "r²SCAN+rVV10", "program": "dft", "energy_above_hull_meV_per_atom": 420, "band_gap_eV": 0.95, "magnetic_order": "none"}, "notes_on_the_results": {"notes": ["The valence bands are as high at the zone-boundary point k = (0.5, 0, −0.5), to within 0.01 eV.", "The conduction bands are as low at Γ, to within 0.01 eV.", "The gap with spin–orbit coupling is HSE06's, less the 0.02 eV that the coupling takes from the gap in r²SCAN on this structure."]}, "run_times": {"this_property": ["HSE06 single point with band energies (80 atoms, 8 k-points, bands at 7 k-points): 74 s on 32 vCPUs (AMD EPYC).", "r²SCAN single point, 2 runs (80 atoms): 12 s (12 k-points) and 28 s (48 k-points) on 16 vCPUs (AMD EPYC).", "r²SCAN single point with band energies, 2 runs (80 atoms, 24 k-points): 35 s (bands at 31 k-points) and 75 s (bands at 70 k-points) on 16 vCPUs (AMD EPYC).", "r²SCAN+SOC single point with band energies (80 atoms, 16 k-points, with a search for the band edges over many further k-points): 48 s on 16 vCPUs (AMD EPYC).", "Together these used 92 vCPU-minutes.", "Of these, the runs added for a study of the band edges with spin–orbit coupling (methods run: r²SCAN, r²SCAN+SOC) used 53 vCPU-minutes.", "A calculation may also rest on runs that weren't added for it."]}}